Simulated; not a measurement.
{"formula": "LiZnAs", "space_group": "F-43m", "property": "spin–orbit splittings at the band edges", "method": {"name": "r²SCAN with spin–orbit coupling", "program": "dft", "known_error": "In our tests on 11 semiconductors with no atom heavier than tellurium, r²SCAN's split-off energies were typically 5% under the measured ones (in Carrier and Wei, arXiv:cond-mat/0403409), while its gaps are usually too narrow, and its spin splittings have had only one test against measurement (Sakano et al., arXiv:1205.3005)."}, "notes": ["The bands, and so the gap, were made self-consistent with spin–orbit coupling, with no atom moved.", "The remaining notes are on the crystal's structure and ground state.", "The gap in r²SCAN is typically 20 to 30% too narrow, by our tests."], "caution": "The crystal's structure or ground state is in some doubt; see the notes after the results.", "values": {"r²SCAN_gap_without_the_coupling_eV": 1.22, "r²SCAN_gap_with_the_coupling_eV": 1.13, "valence_top_at": "Γ", "conduction_bottom_at": "Γ", "valence_split_off_energy_eV": 0.28, "valence_spin_splitting_meV": 0, "conduction_spin_splitting_meV": 0, "conduction_spin_splitting_coefficient_α_eV_Å": "under 0.05"}, "measured": ["The measured band gap is 1.51 eV, a direct gap, at 300 K, from the optical absorption edge, taken here to be of the form with space group F-43m (Kuriyama et al., Physical Review B, 1994).", "A measured gap includes the effects of vibrations and of spin–orbit coupling, which usually narrow it, and an optical one is lower again by the exciton's binding. Where the gap is indirect, a value that isn't said to be direct or indirect may be the lowest direct gap.", "Measured: band gap 1.5 eV (direct)."], "structure": {"cell": {"a": 5.905}, "sites": [["Li", "4a", 0, 0, 0], ["Zn", "4b", 0.5, 0.5, 0.5], ["As", "4c", 0.25, 0.25, 0.25]], "relaxed_in": "r²SCAN", "starting_structure": "a calculated one from the Materials Project"}, "ground_state": {"method": "r²SCAN", "program": "dft", "energy_above_hull_meV_per_atom": 0, "magnetic_order": "none"}, "notes_on_the_results": {"notes": ["Without the coupling, the valence edge at Γ is a threefold level. With it, the edge there is fourfold, counting spins, and a twofold level lies 281 meV lower, which is the split-off energy.", "Without the coupling, the conduction edge isn't a threefold level that lies clear of the other bands, so it gets no split-off energy.", "Spins at the valence edge: the band's two branches lie within 1 meV of each other. At Γ the level is fourfold, or nearly, so no one linear coefficient describes it.", "Spins at the conduction edge: the band's two branches lie within 1 meV of each other. Near Γ they have no splitting that is linear in k, or one with a coefficient under 0.05 eV Å.", "The remaining notes are on the crystal's structure and ground state.", "Learned potentials relaxed some other structures of this formula and put them higher, and DFT didn't calculate them, so one may still be lower."]}, "run_times": {"this_property": ["r²SCAN+SOC single point with band energies (3 atoms, 6×6×6 k-mesh, with a search for the band edges over many further k-points): 7 s on 4 vCPUs (AMD EPYC)."]}}